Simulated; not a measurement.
{"what": "the Si 2p and N 1s XPS lines at a defect", "defect": "a vacancy of N", "place": "5.1 Å into the amorphous Si₃N₄ from interface 1, the Ga face, (0001), of GaN under Si₃N₄", "stack": "Si₃N₄ on the polar faces of GaN", "series": ["XPS lines: the N vacancy in a stack of Si₃N₄ on the polar faces of GaN, by its depth at interface 1, the Ga face, (0001), of GaN under Si₃N₄"], "model": "The clean cell has 292 atoms and is 11.5 × 11.5 Å in the plane. It repeats 12 Å of GaN and 11 Å of amorphous Si₃N₄, with no vacuum. In the plane the GaN has r²SCAN's lattice constant (a = 3.184 Å). The film is one small network of about 3.0 g/cm³, which stands in for the glass. 10% of its atoms are H, which its band edges and permittivity leave out. Interface 1 has 13 Ga–N bonds to the film. Interface 2 has seven N–Si bonds to the film, with three threefold N atoms left unbonded to it. Both faces' bonding was chosen by counting electrons, to fill every bond and to offset the crystal's polarisation. In r²SCAN the highest filled level, which lies mostly on N in the film, is 0.4 eV over the channel's valence edge. The cell has one twofold N atom, five fourfold N atoms and one fivefold Si atom. The cell is one of 48 networks that were annealed by switching bonds under a model of springs, with 21 H atoms on chosen sorts of site. The learned potential PET-MAD relaxed the lowest, and r²SCAN chose among eight for a low energy, a clean gap, a small field in the channel and a usual density. The cell was aged until 47 anneals and pushes with PET-MAD proposed nothing that r²SCAN put 0.01 eV lower. r²SCAN then relaxed its atoms and its period. A real interface has many local structures, and this is only one.", "method": "XPS binding energies by ΔSCF in VASP 6.6.1, with plane waves to 420 eV and PAW potentials, in the screened hybrid HSE06, the meta-GGA r²SCAN and the GGA PBEsol, each self-consistent. A binding energy is the total energy with one core electron taken from one atom, less the ground state's, with the atoms held. The valence electrons relax about the hole. The hole is spherical and has no spin, and the other core electrons are frozen, so there are no multiplets, spin–orbit splittings, satellites or widths. The structures were relaxed beforehand in our DFT code's HSE06. The runs have the one k-point (¼, ¼, ¼). The electron leaves the cell, and the hole's periodic images are removed by this study's own solution of Komsa and Pasquarello's model, with the layers' calculated optical permittivities. That leaves a lone hole at its nearest interface, with the thick layer on each side going on for ever, and with any layer of under 8.5 Å between them as it is. No layer has free carriers. The defect has the lowest form that a search found near its site, from starts that were built by rule or proposed by learned potentials. It's named as it was built, and its bonds show what it became. Only a few of the added and near atoms have a hole. Most near ones were picked for a bond to an added atom or for the largest change of their potential in our DFT code, so they aren't typical. Each charge has the spin that a search for lower electronic states found in our DFT code, and keeps it with the hole. Of the charges that stayed at the defect, those given are up to three that HSE06 has lowest as the Fermi level crosses the gap of GaN, with the one at its top, and the neutral one of a bare O vacancy. None under −4 was tried, and those over +4 only for some impurities and added protons. The defect's own images are removed by that model too, with static permittivities, and its cell is lined up with the clean stack at the far atoms. The PAW files are Ga_d, H, N and Si_GW. VASP's warning from BRMIX comes once, as a charged cell's run starts from neutral atoms' densities, and is harmless there. Where mixing didn't settle, a run went on by direct minimisation, and any error from FEXCP is that first try's.", "known_errors": "Against measurements, this study's HSE06 values (r²SCAN's at metals) were off on average by 0.32 eV (28.4%) in 55 shifts of atoms at interfaces or defects (with the right sign in 50 of the 51 of 0.3 eV or more), 0.33 eV (12.1%) in 16 shifts between layers (with the right sign in 16 of the 16 of 0.3 eV or more) and 0.42 eV (42% of a typical shift of 1 eV) in 38 lines counted from another element's or from a metal's Fermi level. Our marks are 25% with nine right signs in ten for each of the first two groups, and 0.5 eV for the third. By those, the first misses. Without GeO₂'s values, whose miss led us to change Ge's PAW file, the first group was 0.29 eV (26.6%) off, and the first misses. 49 more measured values have no calculated one. A measured peak's assignment to a bonding is itself often inferred, and some were measured on another shell, as Ga's and Ge's 3d. Of the shifts in the first two groups, Si's 36 were 0.20 eV (10.8%) off. As a test of the frozen core, HSE06's shifts between gas molecules were set against all-electron ΔSCF in PySCF: Si 2p was, on average over 5 shifts, 0.26 eV (12%) too large; N 1s was, on average over 5 shifts, 0.07 eV (2%) off. In r²SCAN, a cell of twice the area moved six shifts in three clean stacks by up to 0.04 eV (4% of a shift of 1 eV), and a 4 × 4 mesh of k-points by up to 0.01. A shift between two layers includes this model's interface dipole. Its error can only be judged from the band offsets, which have the functional's own error too. In our DFT code's HSE06 its barrier for holes from amorphous Si₃N₄ into GaN, at its (0001) face, is 0.10 eV (23%) over the median of 4 laboratories' measurements, which span 1.6 eV. In our DFT code's HSE06 its barrier for holes from GaN into amorphous Si₃N₄, at its (000-1) face, is 0.51 eV (11% of the latter layer's calculated gap) under the median of 2 laboratories' measurements. Over this study's defects the size checks average 0.02, 0.03 and 0.07 eV at charges 0, ±1 and ±2 (about 9, 3 and 6% of the initial-state changes), though far-reaching forms have none. At ±3 and ±4, where few have one, the correction for the defect's images averages 0.4 eV (25%). No higher charge has one, so those are the least sure. ", "notes": ["With the defect in charge +3, 6 bonds beyond the defect's own atoms have formed or broken, so the changes include a rearrangement of the stack.", "With the defect in charge +1, Si205 lies 2.0 Å from its own site in the clean stack; 6 bonds beyond the defect's own atoms have formed or broken, so the changes include a rearrangement of the stack.", "With the defect in charge 0, Si205 lies 1.9 Å from its own site in the clean stack; 6 bonds beyond the defect's own atoms have formed or broken, so the changes include a rearrangement of the stack.", "With the defect in charge −1, 8 bonds beyond the defect's own atoms have formed or broken, so the changes include a rearrangement of the stack.", "An unpaired electron splits the lines of the atoms that it lies on, and the values are of the mean."], "conventions": "A shift is positive where the binding energy is higher, and counts from a layer's mean line in the clean stack: Si 2p from that of the amorphous Si₃N₄ and N 1s from that of the GaN. A mean line is that of the layer's regular inner atoms, with their mean initial state and the mean screening of up to three of them. A shift's initial-state part is that of the core's Kohn–Sham level in the ground state, and its final-state part is the rest, which comes from how the hole is screened. Each binding energy is calculated as a difference from the same line in a gas, and put on an absolute scale by the measured Si 2p at 107.3 eV in SiH₄ (as given in Ozaki, arXiv:1607.05544, 2016) and N 1s at 405.56 eV in NH₃ (as given in Huang, J. Chem. Theory Comput., 20, 7990, 2024). A shift uses no measured value. The valence edge of GaN is its bulk's, at the layer's middle in the clean stack, in each functional's own bands, and a crystal's includes spin–orbit coupling. Its distance from this cell's last filled level is our DFT code's, with r²SCAN's for PBEsol. A measurement from the Fermi level is higher by that level's height over the edge. An IAO charge is an atom's charge in our DFT code's intrinsic atomic orbitals, in HSE06, without the hole. Atoms keep their numbers in the clean stack. A depth counts from the plane that divides two layers, which an interface's own atoms can lie on either side of. Interface 1 is the Ga face, (0001), of GaN under Si₃N₄. Interface 2 is the N face, (000-1), of GaN under Si₃N₄. Added atoms follow the last. A change is an atom's binding energy with the defect, less its own in the clean stack. Places in Å count from the defect's centre, with z across the layers. A size check is what a cell of twice the area, relaxed again, would add to a line's initial-state part, going by the potential at that atom in our DFT code's HSE06. The values don't include it.", "mean_lines_of_the_clean_stack": [{"line": "N 1s", "layer": "GaN", "inner_atoms": 45, "of_which_a_hole_counts_in_the_mean": 1, "shift_eV": "the zero", "N 1s binding energy from the valence edge of GaN, eV": {"HSE06": 395.25, "r²SCAN": 395.7, "PBEsol": 396.15}, "standard_deviation_of_their_initial_state_shifts_in_PBEsol_eV": 0.08, "slope_of_the_layer's_initial_state_shifts_along_z_in_PBEsol_eV_per_nm": -0.04, "part of the line that is screening by the other layers, in the continuum model, eV": 0.02}, {"line": "Si 2p", "layer": "amorphous Si₃N₄", "inner_atoms": 28, "of_which_a_hole_counts_in_the_mean": 3, "shift_eV": "the zero", "Si 2p binding energy from the valence edge of GaN, eV": {"HSE06": 100.07, "r²SCAN": 100.55, "PBEsol": 100.65}, "standard_deviation_of_their_initial_state_shifts_in_PBEsol_eV": 0.45, "slope_of_the_layer's_initial_state_shifts_along_z_in_PBEsol_eV_per_nm": 0.22, "part of the line that is screening by the other layers, in the continuum model, eV": -0.03}, {"line": "N 1s", "layer": "amorphous Si₃N₄", "inner_atoms": 38, "of_which_a_hole_counts_in_the_mean": 3, "shift_eV": {"HSE06": 0.13, "r²SCAN": 0.16, "PBEsol": 0.1}, "N 1s binding energy from the valence edge of GaN, eV": {"HSE06": 395.39, "r²SCAN": 395.87, "PBEsol": 396.26}, "standard_deviation_of_their_initial_state_shifts_in_PBEsol_eV": 0.32, "slope_of_the_layer's_initial_state_shifts_along_z_in_PBEsol_eV_per_nm": 0.22, "part of the line that is screening by the other layers, in the continuum model, eV": -0.03}], "the_same_atoms_in_the_clean_stack": [{"atom": "Si205", "place": "5.1 Å into the amorphous Si₃N₄ from interface 1", "bonds_angstrom": {"N285": 1.653, "N267": 1.784, "N265": 1.808, "N269": 1.838}, "iao_charge": 1.47, "Si 2p shift, eV": {"HSE06": 0.3, "r²SCAN": 0.28, "PBEsol": 0.27}, "parts_of_PBEsol's_shift_eV": {"initial_state": 0.35, "final_state": -0.08}}, {"atom": "N245", "place": "5.3 Å into the amorphous Si₃N₄ from interface 2", "bonds_angstrom": {"Si233": 1.722, "Si206": 1.749, "Si224": 1.757}, "bond_angles_degrees": [101, 104, 146], "iao_charge": -1.13, "N 1s shift, eV": {"HSE06": 0.1, "r²SCAN": 0.14, "PBEsol": 0.07}, "parts_of_PBEsol's_shift_eV": {"initial_state": -0.74, "final_state": 0.81}}, {"atom": "N284", "place": "3.4 Å into the amorphous Si₃N₄ from interface 1", "bonds_angstrom": {"Si213": 1.673, "Si200": 1.723, "Si202": 1.724}, "bond_angles_degrees": [110, 114, 120], "iao_charge": -1.11, "N 1s shift, eV": {"HSE06": 0.17, "r²SCAN": 0.21, "PBEsol": 0.14}, "parts_of_PBEsol's_shift_eV": {"initial_state": -0.83, "final_state": 0.97}}], "with_the_defect": [{"charge": "+3", "net_spin_moment_mu_B": 0, "Fermi levels at which our DFT code's HSE06 has it lowest of the charges that stayed at the defect, in eV over the valence edge of GaN where that layer comes nearest, in a gap of 3.21 eV": [0.0, 0.98], "place": "5.1 Å into the amorphous Si₃N₄ from interface 1", "new_bonds_angstrom": {"H160–Si201": 1.8, "Si205–N245": 2.02, "Si213–N236": 1.8, "Si215–N238": 1.92, "Si217–N278": 1.74, "Si234–N288": 1.78}, "broken_bonds_angstrom": {"Si215–N278": 2.8, "Si227–N288": 2.71, "Si234–N236": 2.94}, "atoms_with_a_hole": [{"atom": "Si205", "which": "2.7 Å from the defect's centre", "place": "5.1 Å into the amorphous Si₃N₄ from interface 1", "bonds_angstrom": {"N285": 1.669, "N269": 1.795, "N265": 1.806, "N245": 2.024}, "iao_charge": 1.45, "Si 2p shift, eV": {"HSE06": 1.66, "r²SCAN": 1.53, "PBEsol": 1.43}, "parts_of_PBEsol's_shift_eV": {"initial_state": 1.69, "final_state": -0.26}, "change_eV": {"HSE06": 1.36, "r²SCAN": 1.26, "PBEsol": 1.16}, "parts_of_PBEsol's_change_eV": {"initial_state": 1.33, "final_state": -0.17}, "size_check_eV": 0.07}, {"atom": "N245", "which": "4.6 Å from the defect's centre", "place": "5.5 Å into the amorphous Si₃N₄ from interface 2", "bonds_angstrom": {"Si233": 1.821, "Si206": 1.843, "Si224": 1.924, "Si205": 2.024}, "iao_charge": -1.05, "N 1s shift, eV": {"HSE06": 2.12, "r²SCAN": 2.08, "PBEsol": 1.9}, "parts_of_PBEsol's_shift_eV": {"initial_state": 1.52, "final_state": 0.38}, "change_eV": {"HSE06": 2.02, "r²SCAN": 1.94, "PBEsol": 1.83}, "parts_of_PBEsol's_change_eV": {"initial_state": 2.25, "final_state": -0.42}, "size_check_eV": 0.08}, {"atom": "N284", "which": "2.8 Å from the defect's centre", "place": "3.5 Å into the amorphous Si₃N₄ from interface 1", "bonds_angstrom": {"Si213": 1.722, "Si202": 1.729, "Si200": 1.734}, "bond_angles_degrees": [108, 112, 140], "iao_charge": -1.11, "N 1s shift, eV": {"HSE06": 1.31, "r²SCAN": 1.32, "PBEsol": 1.18}, "parts_of_PBEsol's_shift_eV": {"initial_state": 0.32, "final_state": 0.86}, "change_eV": {"HSE06": 1.14, "r²SCAN": 1.11, "PBEsol": 1.04}, "parts_of_PBEsol's_change_eV": {"initial_state": 1.14, "final_state": -0.1}, "size_check_eV": 0.05}], "near_atoms_angstrom": {"N269": [-1.43, -1.79, -1.3], "Si205": [-2.42, -1.23, 0.09], "N284": [1.33, -1.87, -1.59], "N265": [-2.11, -0.93, 1.84], "Si213": [0.04, -2.82, -0.96], "N247": [2.83, -0.66, 0.63], "N241": [0.12, 2.47, -1.7], "Si202": [2.66, -0.91, -1.04], "N268": [0.36, 1.85, 2.35], "Si217": [1.81, 2.18, -1.04], "N289": [2.48, 0.69, -1.67], "N285": [-3.08, 0.13, -0.61], "N239": [-0.27, -3.11, 0.72], "N271": [0.79, -1.57, 2.68], "H182": [-2.36, 2.23, 0.71], "Si222": [0.64, 0.27, 3.25], "N270": [2.37, 2.26, 0.63], "N245": [-3.65, -2.64, 0.87]}, "PBEsol's initial-state changes of the near atoms' lines, with no hole, eV": {"N269 1s": 1.61, "Si205 2p": 1.33, "N284 1s": 1.14, "N265 1s": 1.11, "Si213 2p": 1.53, "N247 1s": 0.84, "N241 1s": 0.32, "Si202 2p": 0.93, "N268 1s": 0.98, "Si217 2p": 0.44, "N289 1s": 0.83, "N285 1s": 0.9, "N239 1s": 1.17, "N271 1s": 1.29, "Si222 2p": 0.89, "N270 1s": 1.25}}, {"charge": "+1", "net_spin_moment_mu_B": 0, "Fermi levels at which our DFT code's HSE06 has it lowest of the charges that stayed at the defect, in eV over the valence edge of GaN where that layer comes nearest, in a gap of 3.21 eV": [0.99, 2.45], "place": "5.1 Å into the amorphous Si₃N₄ from interface 1", "new_bonds_angstrom": {"Si205–N239": 1.71, "Si205–N271": 1.65, "Si213–N285": 1.64, "Si215–N238": 1.89, "Si217–N278": 1.74, "Si227–N283": 1.7, "Si234–N269": 1.81}, "broken_bonds_angstrom": {"Si205–N269": 3.22, "Si205–N285": 3.54, "Si213–N239": 2.86, "Si213–N284": 3.29, "Si215–N278": 2.84, "Si227–N271": 3.5, "Si234–N283": 2.88}, "atoms_with_a_hole": [{"atom": "Si205", "which": "2.1 Å from the defect's centre", "place": "5.0 Å into the amorphous Si₃N₄ from interface 2", "bonds_angstrom": {"N271": 1.649, "N239": 1.706, "N265": 1.717, "Si213": 2.257}, "iao_charge": 1.21, "Si 2p shift, eV": {"HSE06": -0.2, "r²SCAN": -0.27, "PBEsol": -0.22}, "parts_of_PBEsol's_shift_eV": {"initial_state": -0.08, "final_state": -0.14}, "change_eV": {"HSE06": -0.5, "r²SCAN": -0.55, "PBEsol": -0.49}, "parts_of_PBEsol's_change_eV": {"initial_state": -0.43, "final_state": -0.06}, "size_check_eV": 0.05}, {"atom": "N245", "which": "4.8 Å from the defect's centre", "place": "5.3 Å into the amorphous Si₃N₄ from interface 2", "bonds_angstrom": {"Si233": 1.715, "Si206": 1.761, "Si224": 1.793}, "bond_angles_degrees": [98, 104, 145], "iao_charge": -1.12, "N 1s shift, eV": {"HSE06": 0.22, "r²SCAN": 0.25, "PBEsol": 0.17}, "parts_of_PBEsol's_shift_eV": {"initial_state": -0.6, "final_state": 0.77}, "change_eV": {"HSE06": 0.12, "r²SCAN": 0.11, "PBEsol": 0.1}, "parts_of_PBEsol's_change_eV": {"initial_state": 0.13, "final_state": -0.03}, "size_check_eV": 0.06}, {"atom": "N284", "which": "2.7 Å from the defect's centre", "place": "3.5 Å into the amorphous Si₃N₄ from interface 1", "bonds_angstrom": {"Si200": 1.639, "Si202": 1.656}, "bond_angles_degrees": [117], "iao_charge": -1.18, "N 1s shift, eV": {"HSE06": -1.46, "r²SCAN": -1.42, "PBEsol": -1.4}, "parts_of_PBEsol's_shift_eV": {"initial_state": -1.96, "final_state": 0.56}, "change_eV": {"HSE06": -1.63, "r²SCAN": -1.64, "PBEsol": -1.54}, "parts_of_PBEsol's_change_eV": {"initial_state": -1.13, "final_state": -0.41}, "size_check_eV": 0.04}], "near_atoms_angstrom": {"Si213": [-1.5, -0.63, -0.5], "Si205": [-0.6, -1.41, 1.42], "N271": [0.68, -1.07, 2.4], "N284": [1.4, -1.75, -1.59], "N269": [-1.36, -1.79, -1.68], "N285": [-2.79, 0.34, -0.75], "N241": [0.16, 2.49, -1.68], "Si202": [2.72, -0.89, -1.06], "N247": [2.94, -0.61, 0.61], "N268": [0.35, 1.93, 2.35], "Si217": [1.9, 2.2, -1.02], "N239": [-0.45, -2.98, 0.77], "N289": [2.62, 0.76, -1.66], "N265": [-2.03, -1.07, 2.32], "Si222": [0.75, 0.46, 3.26], "H182": [-2.32, 2.33, 0.8], "Si212": [2.35, -1.25, 2.1], "N245": [-3.68, -2.88, 1.13]}, "PBEsol's initial-state changes of the near atoms' lines, with no hole, eV": {"Si213 2p": 0.42, "Si205 2p": -0.43, "N271 1s": 0.09, "N284 1s": -1.13, "N269 1s": 0.91, "N285 1s": 0.84, "N241 1s": 0.14, "Si202 2p": -0.46, "N247 1s": -0.02, "N268 1s": 0.45, "Si217 2p": 0.01, "N239 1s": 0.49, "N289 1s": 0.08, "N265 1s": -0.03, "Si222 2p": -0.22, "Si212 2p": 0.41}}, {"charge": "0", "net_spin_moment_mu_B": 1, "hirshfeld_spins_in_dft's_HSE06": {"Si213": 0.53}, "Fermi levels at which our DFT code's HSE06 has it lowest of the charges that stayed at the defect, in eV over the valence edge of GaN where that layer comes nearest, in a gap of 3.21 eV": [2.46, 2.85], "place": "5.1 Å into the amorphous Si₃N₄ from interface 1", "new_bonds_angstrom": {"Si205–N239": 1.72, "Si205–N271": 1.68, "Si213–N285": 1.72, "Si215–N238": 1.89, "Si217–N278": 1.75, "Si227–N283": 1.7, "Si234–N269": 1.75}, "broken_bonds_angstrom": {"Si205–N269": 3.12, "Si205–N285": 3.38, "Si213–N239": 3.05, "Si213–N284": 3.07, "Si215–N278": 2.86, "Si227–N271": 3.47, "Si234–N283": 2.9}, "atoms_with_a_hole": [{"atom": "Si205", "which": "2.0 Å from the defect's centre", "place": "5.1 Å into the amorphous Si₃N₄ from interface 2", "bonds_angstrom": {"N271": 1.68, "N239": 1.718, "N265": 1.733, "Si213": 2.289}, "iao_charge": 1.17, "Si 2p shift, eV": {"HSE06": -1.13, "r²SCAN": -1.17, "PBEsol": -1.04}, "parts_of_PBEsol's_shift_eV": {"initial_state": -0.82, "final_state": -0.22}, "change_eV": {"HSE06": -1.44, "r²SCAN": -1.44, "PBEsol": -1.31}, "parts_of_PBEsol's_change_eV": {"initial_state": -1.17, "final_state": -0.14}, "size_check_eV": 0.04}, {"atom": "N245", "which": "4.8 Å from the defect's centre", "place": "5.3 Å into the amorphous Si₃N₄ from interface 2", "bonds_angstrom": {"Si233": 1.708, "Si206": 1.755, "Si224": 1.785}, "bond_angles_degrees": [99, 104, 145], "iao_charge": -1.12, "N 1s shift, eV": {"HSE06": -0.16, "r²SCAN": -0.12, "PBEsol": -0.18}, "parts_of_PBEsol's_shift_eV": {"initial_state": -1.0, "final_state": 0.82}, "change_eV": {"HSE06": -0.26, "r²SCAN": -0.26, "PBEsol": -0.25}, "parts_of_PBEsol's_change_eV": {"initial_state": -0.26, "final_state": 0.01}, "size_check_eV": 0.04}, {"atom": "N284", "which": "2.8 Å from the defect's centre", "place": "3.5 Å into the amorphous Si₃N₄ from interface 1", "bonds_angstrom": {"Si200": 1.633, "Si202": 1.649}, "bond_angles_degrees": [118], "iao_charge": -1.17, "N 1s shift, eV": {"HSE06": -1.89, "r²SCAN": -1.84, "PBEsol": -1.78}, "parts_of_PBEsol's_shift_eV": {"initial_state": -2.34, "final_state": 0.56}, "change_eV": {"HSE06": -2.06, "r²SCAN": -2.05, "PBEsol": -1.92}, "parts_of_PBEsol's_change_eV": {"initial_state": -1.51, "final_state": -0.41}, "size_check_eV": 0.02}], "near_atoms_angstrom": {"Si213": [-1.16, -0.37, -0.67], "Si205": [-0.64, -1.35, 1.33], "N271": [0.64, -1.07, 2.38], "N284": [1.43, -1.74, -1.59], "N269": [-1.33, -1.8, -1.68], "N285": [-2.76, 0.26, -0.75], "Si202": [2.73, -0.88, -1.06], "N247": [2.94, -0.61, 0.61], "N268": [0.35, 1.94, 2.36], "N241": [0.22, 2.57, -1.69], "Si217": [1.91, 2.2, -1.01], "N239": [-0.48, -2.97, 0.77], "N289": [2.63, 0.77, -1.66], "N265": [-2.04, -1.05, 2.29], "H182": [-2.29, 2.32, 0.78], "Si212": [2.31, -1.25, 2.09], "Si222": [0.73, 0.45, 3.25], "N245": [-3.69, -2.9, 1.14]}, "PBEsol's initial-state changes of the near atoms' lines, with no hole, eV": {"Si213 2p": -0.91, "Si205 2p": -1.17, "N271 1s": -0.44, "N284 1s": -1.51, "N269 1s": -0.12, "N285 1s": -0.15, "Si202 2p": -0.8, "N247 1s": -0.34, "N268 1s": 0.11, "N241 1s": -0.31, "Si217 2p": -0.26, "N239 1s": -0.14, "N289 1s": -0.18, "N265 1s": -0.6, "Si212 2p": 0.08, "Si222 2p": -0.57}}, {"charge": "−1", "net_spin_moment_mu_B": 0, "Fermi levels at which our DFT code's HSE06 has it lowest of the charges that stayed at the defect, in eV over the valence edge of GaN where that layer comes nearest, in a gap of 3.21 eV": [2.86, 3.21], "place": "5.1 Å into the amorphous Si₃N₄ from interface 1", "new_bonds_angstrom": {"Si200–N269": 1.87, "Si213–N265": 1.75, "Si213–N271": 1.7, "Si215–N238": 1.74, "Si217–N278": 1.76, "Si227–N283": 1.7, "Si234–N269": 1.78}, "broken_bonds_angstrom": {"Si200–N238": 3.19, "Si205–N265": 3.34, "Si213–N269": 3.15, "Si213–N284": 3.58, "Si215–N278": 2.89, "Si227–N271": 3.47, "Si234–N283": 2.82}, "atoms_with_a_hole": [{"atom": "Si205", "which": "1.4 Å from the defect's centre", "place": "4.2 Å into the amorphous Si₃N₄ from interface 1", "bonds_angstrom": {"N285": 1.796, "N269": 1.983, "Si213": 2.34}, "bond_angles_degrees": [93, 96, 104], "iao_charge": 0.22, "Si 2p shift, eV": {"HSE06": -2.71, "r²SCAN": -2.77, "PBEsol": -2.42}, "parts_of_PBEsol's_shift_eV": {"initial_state": -1.87, "final_state": -0.55}, "change_eV": {"HSE06": -3.01, "r²SCAN": -3.05, "PBEsol": -2.69}, "parts_of_PBEsol's_change_eV": {"initial_state": -2.23, "final_state": -0.46}, "size_check_eV": 0.15}, {"atom": "N245", "which": "4.9 Å from the defect's centre", "place": "5.3 Å into the amorphous Si₃N₄ from interface 2", "bonds_angstrom": {"Si233": 1.707, "Si206": 1.752, "Si224": 1.78}, "bond_angles_degrees": [100, 103, 146], "iao_charge": -1.12, "N 1s shift, eV": {"HSE06": -0.34, "r²SCAN": -0.29, "PBEsol": -0.34}, "parts_of_PBEsol's_shift_eV": {"initial_state": -1.17, "final_state": 0.83}, "change_eV": {"HSE06": -0.44, "r²SCAN": -0.43, "PBEsol": -0.41}, "parts_of_PBEsol's_change_eV": {"initial_state": -0.44, "final_state": 0.03}, "size_check_eV": 0.03}, {"atom": "N284", "which": "2.8 Å from the defect's centre", "place": "3.5 Å into the amorphous Si₃N₄ from interface 1", "bonds_angstrom": {"Si200": 1.604, "Si202": 1.622}, "bond_angles_degrees": [144], "iao_charge": -1.19, "N 1s shift, eV": {"HSE06": -2.5, "r²SCAN": -2.41, "PBEsol": -2.34}, "parts_of_PBEsol's_shift_eV": {"initial_state": -2.93, "final_state": 0.59}, "change_eV": {"HSE06": -2.67, "r²SCAN": -2.62, "PBEsol": -2.48}, "parts_of_PBEsol's_change_eV": {"initial_state": -2.11, "final_state": -0.37}, "size_check_eV": 0.03}], "near_atoms_angstrom": {"Si205": [-1.05, -0.24, -0.82], "Si213": [-0.67, -1.33, 1.21], "N271": [0.62, -1.06, 2.29], "N284": [1.53, -1.7, -1.58], "N269": [-1.05, -1.93, -1.85], "N285": [-2.83, 0.02, -0.85], "N268": [0.36, 1.94, 2.37], "N247": [2.98, -0.6, 0.59], "Si202": [2.81, -0.83, -1.1], "N239": [-0.52, -3.0, 0.77], "Si217": [1.97, 2.22, -1.02], "N241": [0.3, 2.66, -1.69], "N265": [-2.05, -1.05, 2.25], "H182": [-2.24, 2.28, 0.82], "N289": [2.73, 0.82, -1.67], "Si212": [2.29, -1.26, 2.04], "Si222": [0.72, 0.42, 3.22], "N245": [-3.7, -2.93, 1.15]}, "PBEsol's initial-state changes of the near atoms' lines, with no hole, eV": {"Si205 2p": -2.23, "Si213 2p": -0.93, "N271 1s": -0.74, "N284 1s": -2.11, "N269 1s": 0.41, "N285 1s": -0.52, "N268 1s": -0.12, "N247 1s": -0.68, "Si202 2p": -1.3, "N239 1s": -0.34, "Si217 2p": -0.61, "N241 1s": -0.83, "N265 1s": -0.86, "N289 1s": -0.59, "Si212 2p": -0.15, "Si222 2p": -0.77}}], "agreement_of_the_functionals_on_the_changes": {"margin": 0.1, "all methods": {"on_each_atom's_sign": {"agree": 11, "disagree": 0, "too_close_to_tell": 1}, "on_each_pair's_order": {"agree": 65, "disagree": 0, "too_close_to_tell": 1}}, "r²SCAN against HSE06": {"on_each_atom's_sign": {"agree": 12, "disagree": 0}, "on_each_pair's_order": {"agree": 65, "disagree": 0, "too_close_to_tell": 1}, "mean_difference": -0.0208, "mean_absolute_difference_as_percent_of_the_mean_size": 2.3, "mean_absolute_difference_in_changes_between_atoms_as_percent_of_their_mean_size": 2.5}, "PBEsol against HSE06": {"on_each_atom's_sign": {"agree": 11, "disagree": 0, "too_close_to_tell": 1}, "on_each_pair's_order": {"agree": 65, "disagree": 0, "too_close_to_tell": 1}, "mean_difference": 0.0342, "mean_absolute_difference_as_percent_of_the_mean_size": 8.6, "mean_absolute_difference_in_changes_between_atoms_as_percent_of_their_mean_size": 9.4}}, "median minutes for one hole on 32 CPUs, with each functional starting from the last one's orbitals": {"PBEsol": 5.9, "r²SCAN": 6.1, "HSE06": 50.4}, "run_times": ["single points of the ground state in VASP, in PBEsol, then r²SCAN, then HSE06, 5 runs (291 to 292 atoms): 4,526 to 10,870 s each on 32 vCPUs (AMD EPYC, Intel Xeon).", "single points with a core hole in VASP, in PBEsol, then r²SCAN, then HSE06, 21 runs (291 to 292 atoms): 1,640 to 16,564 s each on 32 vCPUs (AMD EPYC, Intel Xeon)."]}